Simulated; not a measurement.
{"material": "amorphous Si₀.₈Zr₀.₂O₂ on monolayer WSe₂", "family": "amorphous insulators on monolayer channels", "design": {"channel": "WSe2", "host": "Si", "guest": "Zr", "share": 0.2, "nitrogen": 0}, "what": "one periodic stack of amorphous Si₀.₈Zr₀.₂O₂ and monolayer WSe₂, with two interfaces", "formula": "W12Zr9H8O94Se24Si36", "method": "A stack is periodic, with one perfect trigonal prismatic sheet of 12 formula units between the two faces of a film of the insulator. The film was melted and quenched alone by the learned potential PET-MAD, with every mass set to 25 u, and four hydrogens on each face, which extra anions balance (two H₂O in an oxide). Restraints kept it within 21 Å, the anions apart, and each hydrogen on an anion near its face. That potential, with D3's dispersion, laid the sheet on the film and set the stack's height. Then r²SCAN+rVV10 relaxed its atoms for up to about eight steps at Γ, and r²SCAN at one other k-point lined up the sheet and the film's middle by the potentials at their atoms. The insulator's edges are medians over 6 cells of the glass alone, which PET-MAD quenched and r²SCAN relaxed. They are from PBE0 with 1/ε∞ of exact exchange, in one snapshot of PET-MAD's zero-point and 300 K vibrations. The sheet is cut from the 2H crystal, as r²SCAN+rVV10 relaxes that. Its edges are the free sheet's in HSE06, each moved as spin–orbit coupling moves r²SCAN's. The code is our DFT code, but for the crystal, the spin–orbit shifts and the glass's ε∞, which are VASP's.", "check_against_measurements": {"summary": "This method failed its check, against 20 barriers for holes by photoemission on MoS₂ and WS₂ of one or more layers. A change of insulator was 1.31 eV off (root mean square), where 0.5 was allowed and predicting no change gives 1.28. The values were 1.0 eV off, and the worst, one each of TiO₂ and ZnO, 2.5 eV. Three changes of channel on silica were 0.95 eV off, against 0.57. Six conduction edges by internal photoemission were from 0.4 eV too low to 1.4 eV too high. These figures are from before hydrogen was tethered to the anions in the melt. The channel's gap, which the barrier for electrons subtracts, is unchecked, as are the density, the permittivity and the bonds.", "properties": {}}, "caveats": ["The barriers rest on the dipoles of the film's faces, which the potential and the assumed amount of hydrogen set, and the standard errors leave that out. The potential feels no long-range field, and nothing keeps a film unpolarised. So a stack's barriers are for the film's middle, between faces whose own can differ by 2 eV. An insulator that is grown on a sheet may meet it quite differently, and its screening of the sheet's gap isn't included.", "A stack has a gap if r²SCAN gives it over 0.3 eV at its one k-point. The others are averaged in, and the mean is unsound if they are the majority.", "By our own rule, a cell is partly crystallised if its cations' strongest Bragg peak is over half a perfect crystal's. Glassy ones have 0.15 to 0.4 of it, and some lie between.", "The hybrid's gaps of these glasses can miss those of real films by about 2 eV either way. Silica's is 9.9 eV against a measured 8.9 (Afanas'ev and Stesmans, 2000).", "The quick quench leaves defects in some films, such as molecules of water, or silicon with under four anions."], "against_photoemission": "This very pair wasn't compared. In the check's SiO₂ on multilayer WSe₂, the insulator's conduction edge over the channel's valence edge is 0.41 eV below one group's measured value. This design may miss by another amount.", "this_stack": {"electron_barrier_ev": 2.21, "hole_barrier_ev": 5.009, "r2scan_gap_at_one_k_point_ev": 2.303}, "mean_of_all_stacks": {"electron_barrier_ev": 2.166, "hole_barrier_ev": 5.052, "percent_with_a_gap": 100.0}, "partly_crystallised": false, "strongest_bragg_peak_of_the_cations": 0.232, "closest_pair_across_without_hydrogen": {"atoms": "Se–O", "angstrom": 3.08}, "hydrogens_on_no_anion": 0, "oxygens_with_two_or_more_hydrogens": 0, "silicons_with_under_four_anions": 0, "quench_ps": 13.8, "structure_from_learned_potential": {"lattice_angstrom": [[11.424, 0.0, 0.0], [-5.712, 9.894, 0.0], [0.0, 0.0, 28.433]], "sites_fractional": [["W", 0.1747, 0.6844, 0.0591], ["Se", 0.8398, 0.3497, 0.0011], ["Se", 0.8426, 0.3514, 0.118], ["W", 0.3412, 0.0168, 0.0598], ["Se", 0.0076, 0.6835, 0.0005], ["Se", 0.0081, 0.6841, 0.1178], ["W", 0.1755, 0.1843, 0.0591], ["Se", 0.8412, 0.8503, 0.0009], ["Se", 0.842, 0.851, 0.1178], ["W", 0.3411, 0.5182, 0.0597], ["Se", 0.008, 0.1836, 0.0006], ["Se", 0.0097, 0.1852, 0.1165], ["W", 0.5075, 0.8505, 0.06], ["Se", 0.1754, 0.518, 0.0004], ["Se", 0.174, 0.5181, 0.1175], ["W", 0.5078, 0.3508, 0.06], ["Se", 0.1757, 0.0174, 0.0008], ["Se", 0.1741, 0.0173, 0.1178], ["W", 0.6747, 0.6837, 0.0596], ["Se", 0.3419, 0.3521, 0.0015], ["Se", 0.3406, 0.3508, 0.1181], ["W", 0.8413, 0.0171, 0.0594], ["Se", 0.5082, 0.6843, 0.0011], ["Se", 0.508, 0.6838, 0.1182], ["W", 0.6743, 0.1835, 0.0603], ["Se", 0.3422, 0.8514, 0.0008], ["Se", 0.3403, 0.8499, 0.1183], ["W", 0.8414, 0.5174, 0.0594], ["Se", 0.5085, 0.1841, 0.0021], ["Se", 0.5073, 0.1839, 0.1186], ["W", 0.0082, 0.8503, 0.0592], ["Se", 0.6739, 0.5164, 0.001], ["Se", 0.675, 0.5175, 0.1182], ["W", 0.0084, 0.3516, 0.0588], ["Se", 0.674, 0.0172, 0.0018], ["Se", 0.6754, 0.0169, 0.1185], ["Si", 0.3244, 0.3315, 0.5061], ["Zr", 0.6373, 0.6339, 0.8182], ["O", 0.9306, 0.9283, 0.7486], ["O", 0.4296, 0.8681, 0.8481], ["O", 0.2773, 0.4815, 0.7263], ["O", 0.4059, 0.2896, 0.3403], ["Si", 0.6511, 0.1927, 0.5697], ["O", 0.4724, 0.4668, 0.5114], ["O", 0.4293, 0.5212, 0.3899], ["O", 0.0953, 0.4842, 0.8726], ["Si", 0.9642, 0.25, 0.6329], ["O", 0.3201, 0.7998, 0.5997], ["O", 0.661, 0.7117, 0.5288], ["O", 0.8502, 0.2583, 0.4444], ["O", 0.8841, 0.5607, 0.6213], ["O", 0.6889, 0.8488, 0.6101], ["O", 0.1718, 0.6413, 0.7332], ["Zr", 0.8713, 0.4295, 0.4852], ["Si", 0.4885, 0.2269, 0.872], ["O", 0.7076, 0.2952, 0.6132], ["O", 0.4038, 0.2037, 0.8243], ["O", 0.7456, 0.6643, 0.7394], ["Si", 0.636, 0.1978, 0.3648], ["Si", 0.4482, 0.5481, 0.718], ["Si", 0.2125, 0.5512, 0.7622], ["O", 0.8718, 0.5672, 0.5301], ["O", 0.2652, 0.735, 0.5112], ["Si", 0.1671, 0.5601, 0.3675], ["O", 0.4568, 0.2857, 0.2489], ["Si", 0.5579, 0.9335, 0.4195], ["O", 0.3055, 0.2049, 0.5366], ["O", 0.8745, 0.5163, 0.4263], ["O", 0.5842, 0.0433, 0.3799], ["O", 0.1426, 0.4152, 0.2258], ["O", 0.8363, 0.9705, 0.5396], ["O", 0.0425, 0.7629, 0.2855], ["Si", 0.6824, 0.9825, 0.6241], ["O", 0.6715, 0.5446, 0.3962], ["O", 0.6802, 0.0225, 0.892], ["Si", 0.9145, 0.2697, 0.3921], ["O", 0.8817, 0.4255, 0.816], ["O", 0.4182, 0.9005, 0.4452], ["O", 0.9752, 0.9875, 0.2915], ["O", 0.0135, 0.7565, 0.756], ["Si", 0.8261, 0.4142, 0.6452], ["O", 0.5891, 0.274, 0.402], ["O", 0.1378, 0.9851, 0.3807], ["O", 0.4503, 0.8561, 0.7536], ["O", 0.3022, 0.2824, 0.45], ["O", 0.8485, 0.5556, 0.3339], ["O", 0.2823, 0.6325, 0.4058], ["O", 0.8301, 0.1038, 0.6403], ["O", 0.4263, 0.6625, 0.5565], ["O", 0.5661, 0.1958, 0.3139], ["Zr", 0.8226, 0.1083, 0.5], ["Si", 0.8844, 0.7735, 0.7648], ["O", 0.4622, 0.6606, 0.4677], ["O", 0.8394, 0.7578, 0.8201], ["Si", 0.2988, 0.687, 0.5608], ["O", 0.8342, 0.5691, 0.8791], ["Zr", 0.0911, 0.1342, 0.431], ["O", 0.914, 0.2375, 0.8533], ["O", 0.0138, 0.1753, 0.4826], ["O", 0.0889, 0.2536, 0.6616], ["O", 0.6764, 0.9832, 0.4587], ["O", 0.9279, 0.7512, 0.3943], ["O", 0.649, 0.0983, 0.8189], ["Si", 0.1096, 0.4077, 0.5459], ["O", 0.026, 0.9506, 0.4583], ["Si", 0.215, 0.8556, 0.6089], ["Zr", 0.6289, 0.4477, 0.7273], ["Zr", 0.193, 0.8273, 0.7306], ["O", 0.5689, 0.9405, 0.6657], ["Si", 0.8475, 0.0031, 0.7619], ["O", 0.9984, 0.2775, 0.5766], ["O", 0.2981, 0.0043, 0.7617], ["Si", 0.8261, 0.5883, 0.3885], ["Si", 0.4322, 0.6502, 0.412], ["O", 0.0363, 0.2853, 0.2929], ["O", 0.4319, 0.2887, 0.9109], ["Zr", 0.1112, 0.9473, 0.3102], ["Si", 0.9974, 0.6208, 0.3106], ["O", 0.4923, 0.2552, 0.7386], ["O", 0.7585, 0.2479, 0.5263], ["O", 0.1519, 0.8072, 0.4433], ["Si", 0.5484, 0.0163, 0.8642], ["O", 0.9271, 0.139, 0.2176], ["O", 0.1726, 0.1935, 0.2293], ["O", 0.5124, 0.1769, 0.5513], ["O", 0.5742, 0.7684, 0.8125], ["Si", 0.3501, 0.0938, 0.5461], ["O", 0.2831, 0.0129, 0.594], ["Si", 0.9939, 0.3885, 0.8322], ["Si", 0.7771, 0.0946, 0.8453], ["O", 0.4952, 0.4705, 0.6836], ["O", 0.4703, 0.0825, 0.8901], ["Si", 0.4341, 0.2065, 0.2996], ["Si", 0.0599, 0.865, 0.4215], ["O", 0.2407, 0.2003, 0.7546], ["Si", 0.4461, 0.7849, 0.8052], ["O", 0.2994, 0.0627, 0.2907], ["Si", 0.36, 0.1646, 0.7692], ["O", 0.4983, 0.7009, 0.7026], ["O", 0.2252, 0.3807, 0.5261], ["O", 0.6532, 0.3164, 0.8692], ["O", 0.8235, 0.0017, 0.8182], ["O", 0.1055, 0.6562, 0.3535], ["O", 0.0821, 0.7634, 0.5779], ["Si", 0.5042, 0.6246, 0.5166], ["O", 0.3095, 0.6354, 0.8056], ["Si", 0.1046, 0.4475, 0.2789], ["O", 0.6835, 0.4735, 0.8003], ["O", 0.0493, 0.4168, 0.3862], ["Si", 0.2854, 0.8547, 0.4759], ["O", 0.0909, 0.4072, 0.7844], ["O", 0.4904, 0.521, 0.7696], ["O", 0.6372, 0.0453, 0.5805], ["Zr", 0.4875, 0.3834, 0.3992], ["Si", 0.9193, 0.6616, 0.5764], ["Si", 0.7654, 0.4466, 0.841], ["O", 0.7989, 0.2601, 0.356], ["O", 0.0401, 0.4421, 0.5033], ["O", 0.7627, 0.4201, 0.6946], ["O", 0.857, 0.7616, 0.5829], ["Si", 0.0727, 0.2512, 0.2402], ["O", 0.9393, 0.159, 0.7474], ["O", 0.9406, 0.3701, 0.653], ["Si", 0.5576, 0.8592, 0.7134], ["O", 0.9683, 0.1616, 0.3882], ["O", 0.1849, 0.8519, 0.6643], ["O", 0.5388, 0.7995, 0.3923], ["O", 0.176, 0.5417, 0.5787], ["Zr", 0.1274, 0.2654, 0.7289], ["O", 0.2218, 0.5349, 0.3167], ["O", 0.5693, 0.5593, 0.8824], ["O", 0.3053, 0.9874, 0.5037], ["Si", 0.7659, 0.8253, 0.5649], ["O", 0.7064, 0.9326, 0.7348], ["O", 0.0058, 0.5112, 0.2756], ["H", 0.536, 0.3737, 0.2472], ["H", 0.9201, 0.0041, 0.2701], ["H", 0.8545, 0.152, 0.2283], ["H", 0.2699, 0.2477, 0.2333], ["H", 0.1815, 0.559, 0.8633], ["H", 0.4576, 0.3821, 0.9037], ["H", 0.8794, 0.6583, 0.8647], ["H", 0.6329, 0.5736, 0.9072]]}, "structure_after_r2scan": {"lattice_angstrom": [[11.424, 0.0, 0.0], [-5.712, 9.894, 0.0], [0.0, 0.0, 28.433]], "sites_fractional": [["W", 0.2452, 0.7425, 0.0618], ["Se", 0.9119, 0.4091, 0.0029], ["Se", 0.9127, 0.4096, 0.1208], ["W", 0.412, 0.0758, 0.0618], ["Se", 0.0784, 0.7424, 0.0031], ["Se", 0.0784, 0.7425, 0.1206], ["W", 0.2457, 0.2422, 0.0616], ["Se", 0.9118, 0.9092, 0.0031], ["Se", 0.912, 0.9094, 0.1207], ["W", 0.4118, 0.5768, 0.0623], ["Se", 0.0788, 0.2426, 0.0028], ["Se", 0.08, 0.2431, 0.1198], ["W", 0.5783, 0.9091, 0.0619], ["Se", 0.2457, 0.5763, 0.0031], ["Se", 0.2446, 0.576, 0.1209], ["W", 0.5786, 0.4091, 0.0621], ["Se", 0.245, 0.075, 0.003], ["Se", 0.2454, 0.0758, 0.1206], ["W", 0.7452, 0.7428, 0.062], ["Se", 0.4124, 0.4113, 0.0039], ["Se", 0.4115, 0.4089, 0.1208], ["W", 0.9124, 0.0759, 0.0619], ["Se", 0.5783, 0.7427, 0.0032], ["Se", 0.5789, 0.7432, 0.1209], ["W", 0.7456, 0.2434, 0.0621], ["Se", 0.4121, 0.909, 0.003], ["Se", 0.4116, 0.9091, 0.1206], ["W", 0.9119, 0.5756, 0.0618], ["Se", 0.5792, 0.2428, 0.0033], ["Se", 0.5783, 0.2424, 0.1208], ["W", 0.0784, 0.9091, 0.0619], ["Se", 0.745, 0.5758, 0.0032], ["Se", 0.7454, 0.576, 0.1207], ["W", 0.0789, 0.4097, 0.0617], ["Se", 0.7456, 0.0767, 0.0035], ["Se", 0.7452, 0.076, 0.1203], ["Si", 0.3099, 0.3225, 0.5054], ["Zr", 0.6198, 0.6158, 0.8187], ["O", 0.9101, 0.9115, 0.7467], ["O", 0.4112, 0.8506, 0.8475], ["O", 0.2581, 0.4635, 0.727], ["O", 0.3857, 0.2714, 0.3426], ["Si", 0.6344, 0.1779, 0.5685], ["O", 0.4581, 0.4572, 0.5114], ["O", 0.4194, 0.5129, 0.3856], ["O", 0.0735, 0.4681, 0.8731], ["Si", 0.9479, 0.2372, 0.6326], ["O", 0.3068, 0.7929, 0.5951], ["O", 0.647, 0.7041, 0.5269], ["O", 0.8341, 0.2447, 0.4434], ["O", 0.865, 0.5463, 0.6208], ["O", 0.6746, 0.837, 0.609], ["O", 0.1515, 0.6222, 0.7346], ["Zr", 0.8521, 0.415, 0.4833], ["Si", 0.4668, 0.2075, 0.873], ["O", 0.6935, 0.2812, 0.6117], ["O", 0.3848, 0.1855, 0.8245], ["O", 0.7278, 0.6457, 0.7355], ["Si", 0.6242, 0.1916, 0.3653], ["Si", 0.4283, 0.5305, 0.7179], ["Si", 0.1933, 0.5322, 0.7633], ["O", 0.8539, 0.5513, 0.5294], ["O", 0.2437, 0.7219, 0.5071], ["Si", 0.153, 0.5483, 0.366], ["O", 0.4327, 0.2753, 0.251], ["Si", 0.5505, 0.9245, 0.4182], ["O", 0.2908, 0.1943, 0.5348], ["O", 0.8632, 0.5065, 0.4246], ["O", 0.5774, 0.0374, 0.3797], ["O", 0.1297, 0.3835, 0.2293], ["O", 0.8257, 0.9613, 0.5394], ["O", 0.035, 0.7671, 0.2854], ["Si", 0.6648, 0.9686, 0.6235], ["O", 0.6604, 0.5336, 0.3941], ["O", 0.6598, 0.0008, 0.8924], ["Si", 0.9014, 0.2625, 0.3912], ["O", 0.8608, 0.4046, 0.8167], ["O", 0.4135, 0.8922, 0.4456], ["O", 0.9196, 0.9499, 0.2968], ["O", 0.9957, 0.7418, 0.7524], ["Si", 0.809, 0.3998, 0.6445], ["O", 0.5758, 0.2641, 0.4038], ["O", 0.116, 0.9796, 0.3743], ["O", 0.4303, 0.8378, 0.7532], ["O", 0.2901, 0.2776, 0.449], ["O", 0.8428, 0.5526, 0.332], ["O", 0.2729, 0.6242, 0.4027], ["O", 0.8121, 0.0917, 0.6396], ["O", 0.4102, 0.6551, 0.5524], ["O", 0.555, 0.1918, 0.3148], ["Zr", 0.813, 0.098, 0.4984], ["Si", 0.8646, 0.7557, 0.7615], ["O", 0.4511, 0.6472, 0.4643], ["O", 0.8205, 0.7393, 0.8168], ["Si", 0.2815, 0.6776, 0.5567], ["O", 0.8112, 0.5512, 0.8777], ["Zr", 0.0818, 0.1295, 0.4271], ["O", 0.8955, 0.2176, 0.8537], ["O", 0.0028, 0.1661, 0.4797], ["O", 0.0709, 0.239, 0.6619], ["O", 0.6698, 0.9703, 0.457], ["O", 0.9137, 0.742, 0.3951], ["O", 0.631, 0.0811, 0.8197], ["Si", 0.0931, 0.396, 0.545], ["O", 0.025, 0.9497, 0.4553], ["Si", 0.1989, 0.8431, 0.6071], ["Zr", 0.6083, 0.4293, 0.7264], ["Zr", 0.1778, 0.8104, 0.7299], ["O", 0.5508, 0.9234, 0.6652], ["Si", 0.828, 0.9862, 0.7617], ["O", 0.9841, 0.2656, 0.5763], ["O", 0.2784, 0.986, 0.762], ["Si", 0.8164, 0.5803, 0.3866], ["Si", 0.4222, 0.6409, 0.4085], ["O", 0.986, 0.2688, 0.2926], ["O", 0.4062, 0.2641, 0.9122], ["Zr", 0.0907, 0.9556, 0.3026], ["Si", 0.9918, 0.6218, 0.308], ["O", 0.4718, 0.237, 0.7383], ["O", 0.7402, 0.2311, 0.5247], ["O", 0.1508, 0.8104, 0.4364], ["Si", 0.5294, 0.9979, 0.8649], ["O", 0.921, 0.1105, 0.2151], ["O", 0.1419, 0.1584, 0.2569], ["O", 0.4952, 0.1643, 0.5515], ["O", 0.5574, 0.7515, 0.8116], ["Si", 0.3333, 0.0818, 0.5448], ["O", 0.2608, 0.0, 0.5921], ["Si", 0.974, 0.3692, 0.8331], ["Si", 0.7579, 0.0748, 0.8461], ["O", 0.473, 0.4513, 0.6832], ["O", 0.4514, 0.0642, 0.8904], ["Si", 0.4186, 0.194, 0.3006], ["Si", 0.0512, 0.8622, 0.4165], ["O", 0.221, 0.1825, 0.7556], ["Si", 0.4288, 0.7673, 0.8051], ["O", 0.2899, 0.0478, 0.2912], ["Si", 0.341, 0.1467, 0.7698], ["O", 0.4785, 0.6834, 0.7022], ["O", 0.2093, 0.3697, 0.5253], ["O", 0.6309, 0.3001, 0.869], ["O", 0.8044, 0.9829, 0.818], ["O", 0.0972, 0.6479, 0.3508], ["O", 0.0642, 0.7477, 0.5774], ["Si", 0.4907, 0.6157, 0.5143], ["O", 0.2935, 0.6166, 0.8058], ["Si", 0.0809, 0.4311, 0.2774], ["O", 0.6652, 0.4561, 0.7987], ["O", 0.0365, 0.4104, 0.3888], ["Si", 0.2748, 0.8476, 0.4724], ["O", 0.072, 0.3882, 0.7854], ["O", 0.4741, 0.505, 0.769], ["O", 0.6174, 0.0299, 0.5802], ["Zr", 0.4752, 0.3747, 0.3989], ["Si", 0.9015, 0.6464, 0.5757], ["Si", 0.744, 0.4273, 0.8402], ["O", 0.7869, 0.2591, 0.3562], ["O", 0.0192, 0.4246, 0.5026], ["O", 0.7426, 0.4013, 0.6937], ["O", 0.8399, 0.7472, 0.5817], ["Si", 0.042, 0.2224, 0.247], ["O", 0.919, 0.1429, 0.7474], ["O", 0.9256, 0.3585, 0.6522], ["Si", 0.5384, 0.8419, 0.713], ["O", 0.9553, 0.1548, 0.3856], ["O", 0.1754, 0.8367, 0.6631], ["O", 0.5294, 0.7914, 0.3899], ["O", 0.1607, 0.533, 0.5763], ["Zr", 0.1077, 0.247, 0.7295], ["O", 0.1984, 0.5086, 0.3162], ["O", 0.5446, 0.5366, 0.881], ["O", 0.2935, 0.9772, 0.5021], ["Si", 0.752, 0.8147, 0.5638], ["O", 0.6868, 0.9159, 0.7344], ["O", 0.0017, 0.5151, 0.2711], ["H", 0.5023, 0.3686, 0.2488], ["H", 0.8504, 0.9612, 0.2819], ["H", 0.8463, 0.1244, 0.2079], ["H", 0.2382, 0.2145, 0.2491], ["H", 0.1665, 0.5326, 0.8665], ["H", 0.4241, 0.3549, 0.9051], ["H", 0.8663, 0.6405, 0.8644], ["H", 0.6003, 0.5489, 0.9082]]}, "definitions": "The barrier for holes is the channel's valence edge less the insulator's, and that for electrons is the insulator's conduction edge less the channel's. By our own rule, the glass's valence edge passes over one filled level for every 20 anions, which in oxides usually puts it 0.2 to 0.7 eV under the highest, and with nitrogen can put it further. Its conduction edge passes over up to as many empty levels that are spread over fewer than ten atoms.", "run_times": ["r²SCAN and HSE06 on the channel in our DFT code, 2 runs (3 to 12 atoms): 24 to 45 s each on 16 vCPUs (AMD EPYC, Intel Xeon).", "melt, quench and vibrations of the glass with PET-MAD, 6 runs (105 atoms): 2,096 to 2,919 s each on 4 vCPUs (AMD EPYC).", "r²SCAN relaxation of the glass in our DFT code, 6 runs (105 atoms): 147 to 298 s each on 16 vCPUs (AMD EPYC, Intel Xeon).", "levels of the glass in our DFT code, once with HSE06 and twice with dielectric-dependent PBE0, 6 runs (105 atoms): 172 to 448 s each on 16 vCPUs (AMD EPYC, Intel Xeon).", "melt and quench of the film with PET-MAD, 16 runs (147 atoms): 1,331 to 2,833 s each on 4 vCPUs (AMD EPYC, Intel Xeon).", "relaxation of the sheet on the film with PET-MAD and D3, 16 runs (183 atoms): 484 to 774 s each on 4 vCPUs (AMD EPYC).", "r²SCAN+rVV10 relaxation of the stack in our DFT code, 16 runs (183 atoms): 76 to 252 s each on 16 vCPUs (AMD EPYC, Intel Xeon)."]}